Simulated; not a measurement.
{"formula": "Te", "space_group": "P3_121", "property": "a dopant's or impurity's charge states, levels and formation energy", "of": {"defect": "F on Te's site"}, "series": ["Guests on Te's site in Te (P3_121)", "F on Te's site in different crystals"], "results": {"r²SCAN+rVV10": {"method": {"name": "r²SCAN+rVV10 supercell at one k-point, searched from several starting structures in PBEsol, corrected for its size, and set against HSE06's band edges, with the energies of the states that are stable or nearly so from a larger supercell of 117 atoms at four k-points", "program": "VASP 6.6.1 for the supercells and the alignment of the band edges, and our DFT code for the host's permittivities, gap in HSE06 and competing phases, with our own scripts for the search, the relaxations and the size correction", "known_error": "As it's run here, 16 levels of single donors were 0.12 eV from measured ones on average, or 39% of their mean depth. It gave no value for 4 more, which may be the harder ones. For impurities of all sorts it missed our pass mark in Ge, since it lacked over a fifth of the levels and it often mistook the change from one guest to another: 29 levels were 24% of the gap off on average, and mostly too high. The tests of the method as it's run here weren't blind: the calculation, and our rules for which values count, were refined after results on those cases had been seen, though nothing was fitted to them. With earlier builds and no larger supercell, a blind test missed our pass mark on 20 donors, whose depths were 0.15 eV from measured ones on average (75% of the mean depth). Formation energies were checked only for 8 interstitial 3d metals in Si, and were 0.43 eV (16%) from measured ones on average, and mostly too low.", "formation_energies": "They are VASP's, all raised by 0.07 eV, which is our DFT code's difference from it on single points at a charge of −1, each with its own elements. That is because VASP's PAW files here are lighter."}, "values": {"host_band_gap_in_HSE06_eV": 0.61, "stable_charges": [1, 0, -1], "transition_levels": [{"charges": "+1/0", "above_valence_band_eV": 0.19, "below_conduction_band_eV": 0.43}, {"charges": "0/-1", "above_valence_band_eV": 0.26, "below_conduction_band_eV": 0.35}], "formation_energy_with_fermi_level_at_valence_band_top_eV": {"+1": 1.1, "0": 1.28, "-1": 1.54}, "formation_energy_with_fermi_level_in_mid_gap_eV": 1.24, "growth_for_these_energies": {"favours_the_defect": "most", "chemical_potentials_from_elements_at_0_K_eV": {"F": -2.85, "Te": 0.0}, "in_equilibrium_with": ["solid TeF₄ from the Materials Project"]}, "unpaired_electrons": {"+1": 0, "0": 1, "-1": 0}, "capture_of_a_carrier": {"check_of_the_relaxation_energy": {"method": "r²SCAN+rVV10 in VASP, on its own structures, corrected for each cell's size", "in_the_first_supercell_at_one_k_point_eV": 0.2, "in_117_atoms_with_four_k_points_eV": 0.18}, "charge_before": 0, "captures": "electron", "zero_phonon_line_eV": 0.35, "relaxation_energy_eV": 0.2, "mean_phonon_energy_meV": null, "huang_rhys_factor": null, "classical_barrier_to_nonradiative_capture_eV": 0.03, "emission_peak_if_radiative_eV": null, "emission_width_at_300_K_eV": null}}, "bader_charges": {"method": "Bader's partition of r²SCAN+rVV10's density in our DFT code, on VASP's structures and spins, in units of e. They are usually much smaller than formal charges.", "by_the_cell's_charge": {"+1": {"guest": -0.72, "atom_that_it_replaces": 0.02, "nearest_neighbours": [{"element": "Te", "count": 1, "mean_charge": 0.64, "in_the_perfect_crystal": 0.0}]}, "0": {"guest": -0.72, "atom_that_it_replaces": 0.02, "nearest_neighbours": [{"element": "Te", "count": 1, "mean_charge": 0.61, "in_the_perfect_crystal": 0.0}]}, "−1": {"guest": -0.73, "atom_that_it_replaces": 0.02, "nearest_neighbours": [{"element": "Te", "count": 1, "mean_charge": 0.59, "in_the_perfect_crystal": 0.0}]}}}, "second_code": {"method": "Our DFT code repeated the stable states in r²SCAN+rVV10 as single points on VASP's structures and spins, with its own PAW files and its own energies of the elements. It then searched each for a lower electronic state, with the spin free and the atoms held. The structures, the band edges, any change in a larger supercell and any hydrogen-like estimate are taken from the first calculation, so those aren't checked.", "levels_above_valence_band": {"(+1/0)": {"VASP_eV": 0.19, "dft_eV": 0.2, "difference_as_percent_of_the_gap": 2.5}, "(0/−1)": {"VASP_eV": 0.26, "dft_eV": 0.27, "difference_as_percent_of_the_gap": 2.3}}, "formation_energy_from_the_elements_in_mid_gap": {"VASP_eV": -1.68, "dft_eV": -1.61, "difference_as_percent": 4.5}, "search_by_charge": {"+1": "It found no state more than 0.05 eV lower.", "0": "It found no state more than 0.05 eV lower.", "−1": "It found no state more than 0.05 eV lower."}}}, "HSE06": {"method": {"name": "HSE06 supercell at one k-point, with the atoms relaxed from where r²SCAN+rVV10 left them after a search in PBEsol, and corrected for its size, with r²SCAN+rVV10's changes of energy in a larger supercell of 117 atoms at four k-points", "program": "Our DFT code, after the semilocal runs in VASP 6.6.1, with our own scripts for the search, the relaxations and the size correction", "known_error": "As it's run here, 19 levels of single donors were 0.10 eV from measured ones on average, or 32% of their mean depth. It gave no value for 1 more, which may be the harder ones. For impurities of all sorts it missed our pass mark in Ge, since it lacked over a fifth of the levels and it often mistook the change from one guest to another: 30 levels were 24% of the gap off on average, and mostly too high. The tests of the method as it's run here weren't blind: the calculation, and our rules for which values count, were refined after results on those cases had been seen, though nothing was fitted to them. With an earlier build of VASP, no larger supercell and the atoms held, a blind test missed our pass mark on 20 donors, whose depths were 0.13 eV from measured ones on average (59% of the mean depth)."}, "values": {"host_band_gap_eV": 0.61, "stable_charges": [1, 0, -1], "transition_levels": [{"charges": "+1/0", "above_valence_band_eV": 0.23, "below_conduction_band_eV": 0.38}, {"charges": "0/-1", "above_valence_band_eV": 0.27, "below_conduction_band_eV": 0.35}], "capture_of_a_carrier": {"check_of_the_relaxation_energy": {"method": "r²SCAN+rVV10 in VASP, on its own structures, corrected for each cell's size", "in_the_first_supercell_at_one_k_point_eV": 0.2, "in_117_atoms_with_four_k_points_eV": 0.18}, "charge_before": 0, "captures": "electron", "zero_phonon_line_eV": 0.35, "relaxation_energy_eV": 0.26, "mean_phonon_energy_meV": 11, "huang_rhys_factor": 23.4, "classical_barrier_to_nonradiative_capture_eV": 0.01, "emission_peak_if_radiative_eV": null, "emission_width_at_300_K_eV": null}}}, "DD-RSH-CAM": {"method": {"name": "DD-RSH-CAM supercell at one k-point, with the atoms relaxed from where r²SCAN+rVV10 left them after a search in PBEsol, and corrected for its size, with r²SCAN+rVV10's changes of energy in a larger supercell of 117 atoms at four k-points", "program": "Our DFT code, after the semilocal runs in VASP 6.6.1, with our own scripts for the search, the relaxations and the size correction", "known_error": "As it's run here, 20 levels of single donors were 0.15 eV from measured ones on average, or 50% of their mean depth, and mostly too deep. For impurities of all sorts it missed our pass mark in Ge, since it lacked over a fifth of the levels and it often mistook the change from one guest to another: 30 levels were 23% of the gap off on average, and mostly too high. The tests of the method as it's run here weren't blind: the calculation, and our rules for which values count, were refined after results on those cases had been seen, though nothing was fitted to them. With an earlier build of VASP, no larger supercell and the atoms held, a blind test missed our pass mark on 17 donors, whose depths were 0.19 eV from measured ones on average (79% of the mean depth)."}, "values": {"host_band_gap_eV": 0.41, "stable_charges": [1, 0, -1], "transition_levels": [{"charges": "+1/0", "above_valence_band_eV": 0.12, "below_conduction_band_eV": 0.29}, {"charges": "0/-1", "above_valence_band_eV": 0.13, "below_conduction_band_eV": 0.29}]}}}, "agreement": "The functionals r²SCAN+rVV10, HSE06 and DD-RSH-CAM agree that this defect can turn positive (a donor level) or negative (an acceptor level), and that it is stable at a charge of +1, 0 and −1. A level counts here however deep it is, and needn't dope the crystal. Of the levels that can be compared, (0/−1) differs most: r²SCAN+rVV10, HSE06 and DD-RSH-CAM put it 43%, 44% and 32% of the way up their gaps, and differ by 12% of the gap. These results aren't independent: the hybrids start from r²SCAN+rVV10's structures and spins, or from each other's, and try no other charge, and r²SCAN+rVV10 takes HSE06's band edges.", "formation_energy_from_the_elements_in_mid_gap": {"about": "The guest comes from its element at 0 K, and any atom that it replaces returns to its own, so no compound limits their chemical potentials. The Fermi level is in the middle of HSE06's gap, and each method has its own lowest charge there. The elements have r²SCAN's structures and magnetic orders in each method, but for weak moments and moves worth under 0.05 eV, and any change that r²SCAN found in a larger supercell is added in each. Unless it's noted otherwise, the r²SCAN and rev-vdW-DF2 values are VASP's, shifted by our DFT code's difference from it on single points in r²SCAN. The HSE06 value comes from the same code and supercells as its levels, with no dispersion forces. The rev-vdW-DF2 value comes from single points in VASP on r²SCAN's structures and spins, at each charge within 0.5 eV of the lowest in r²SCAN. HSE06's and rev-vdW-DF2's formation energies haven't been checked against measurements.", "r²SCAN+rVV10": {"program": "VASP, shifted towards our DFT code", "charge": -1, "energy_eV": -1.61}, "HSE06": {"program": "our DFT code", "charge": -1, "energy_eV": -1.54, "by_charge_with_fermi_level_at_valence_band_top_eV": {"+1": -1.73, "0": -1.5, "−1": -1.23}}, "rev-vdW-DF2": {"program": "VASP, shifted towards our DFT code", "charge": -1, "energy_eV": -1.56}, "agreement": {"on_the_sign": "they agree", "spread_eV": 0.07, "spread_as_percent_of_the_mean_size": 4}}, "explaining_quantities": {"about": "These are for the first supercell, and the charges that came out stable, except those whose energy is only an estimate. Each functional relaxes from the last one's structure, and stops once it's predicted to gain under 8 meV more (16 in r²SCAN, after its first step), so distances may be a few hundredths of an Å off its own minimum, or still the last one's. One k-point can split bonds that should be equal, by as much as 6% for a soft centre in a narrow gap, and so a splitting of that size doesn't show a real distortion. A guest's move off its site may be false too. Orbitals are Kohn–Sham ones at the supercell's one k-point, which misses the band edges, and count from that functional's own valence-band top with no correction for the cell's charge, so they aren't transition levels. The nearest atoms needn't all be bonded.", "host_band_edges_on_r²SCAN+rVV10's_structure_with_the_mean_potentials_aligned": {"r²SCAN+rVV10": {"valence_band_top_eV": 0.0, "conduction_band_bottom_eV": 0.29}, "HSE06": {"valence_band_top_eV": -0.22, "conduction_band_bottom_eV": 0.39}}, "host_static_permittivity_in_r²SCAN_principal_values": [36.9, 36.9, 52.2], "r²SCAN+rVV10": {"moments_and_shares": "within VASP's atomic spheres", "nearest_atoms_of_the_replaced_atom_Å": {"Te": [2.82, 2.87, 3.46, 3.48, 3.5, 3.51]}, "by_charge": {"+1": {"nearest_atoms_Å": {"Te": [2.0, 3.57, 3.58, 3.74, 3.74, 3.83]}, "guest_off_its_site_Å": 1.11, "largest_move_of_a_host_atom_Å": 0.63, "the_cell's_moment_μB": 0, "highest_filled_orbital": {"eV": -0.34, "percent_on_the_guest": 0}, "lowest_empty_orbital": {"eV": 0.34, "percent_on_the_guest": 1}}, "0": {"nearest_atoms_Å": {"Te": [2.0, 3.46, 3.55, 3.59, 3.63, 3.82]}, "guest_off_its_site_Å": 1.08, "largest_move_of_a_host_atom_Å": 0.24, "the_cell's_moment_μB": 1, "moment_on_the_guest_μB": 0.01, "highest_filled_orbital": {"eV": -0.24, "percent_on_the_guest": 2}, "lowest_empty_orbital": {"eV": 0.2, "percent_on_the_guest": 1}}, "-1": {"nearest_atoms_Å": {"Te": [2.0, 3.4, 3.41, 3.53, 3.59, 3.94]}, "guest_off_its_site_Å": 1.13, "largest_move_of_a_host_atom_Å": 0.25, "the_cell's_moment_μB": 0, "highest_filled_orbital": {"eV": -0.14, "percent_on_the_guest": 2}, "lowest_empty_orbital": {"eV": 0.65, "percent_on_the_guest": 0}}}}, "HSE06": {"moments_and_shares": "Hirshfeld's and Voronoi's, in our DFT code", "nearest_atoms_of_the_replaced_atom_Å": {"Te": [2.79, 2.83]}, "by_charge": {"+1": {"nearest_atoms_Å": {"Te": [1.97, 3.54]}, "guest_off_its_site_Å": 1.13, "largest_move_of_a_host_atom_Å": 0.71, "the_cell's_moment_μB": 0, "highest_filled_orbital": {"eV": -0.36, "percent_on_the_guest": 0}, "lowest_empty_orbital": {"eV": 0.82, "percent_on_the_guest": 2}}, "0": {"nearest_atoms_Å": {"Te": [1.97, 3.49]}, "guest_off_its_site_Å": 1.1, "largest_move_of_a_host_atom_Å": 0.27, "the_cell's_moment_μB": 1, "moment_on_the_guest_μB": 0.01, "highest_filled_orbital": {"eV": -0.25, "percent_on_the_guest": 2}, "lowest_empty_orbital": {"eV": 0.59, "percent_on_the_guest": 3}}, "-1": {"nearest_atoms_Å": {"Te": [1.97, 3.44]}, "guest_off_its_site_Å": 1.17, "largest_move_of_a_host_atom_Å": 0.29, "the_cell's_moment_μB": 0, "highest_filled_orbital": {"eV": -0.07, "percent_on_the_guest": 3}, "lowest_empty_orbital": {"eV": 1.14, "percent_on_the_guest": 1}}}}, "DD-RSH-CAM": {"moments_and_shares": "Hirshfeld's and Voronoi's, in our DFT code", "nearest_atoms_of_the_replaced_atom_Å": {"Te": [2.81, 2.86, 3.47, 3.49, 3.51, 3.51]}, "by_charge": {"+1": {"nearest_atoms_Å": {"Te": [1.98, 3.55, 3.62, 3.75, 3.81, 3.89]}, "guest_off_its_site_Å": 1.14, "largest_move_of_a_host_atom_Å": 0.68, "the_cell's_moment_μB": 0, "highest_filled_orbital": {"eV": -0.36, "percent_on_the_guest": 0}, "lowest_empty_orbital": {"eV": 0.55, "percent_on_the_guest": 2}}, "0": {"nearest_atoms_Å": {"Te": [1.98, 3.5, 3.57, 3.59, 3.71, 3.82]}, "guest_off_its_site_Å": 1.12, "largest_move_of_a_host_atom_Å": 0.27, "the_cell's_moment_μB": 1, "moment_on_the_guest_μB": 0.01, "highest_filled_orbital": {"eV": -0.23, "percent_on_the_guest": 2}, "lowest_empty_orbital": {"eV": 0.33, "percent_on_the_guest": 2}}, "-1": {"nearest_atoms_Å": {"Te": [1.97, 3.45, 3.48, 3.56, 3.57, 3.94]}, "guest_off_its_site_Å": 1.17, "largest_move_of_a_host_atom_Å": 0.27, "the_cell's_moment_μB": 0, "highest_filled_orbital": {"eV": -0.1, "percent_on_the_guest": 2}, "lowest_empty_orbital": {"eV": 0.85, "percent_on_the_guest": 1}}}}}, "structure": {"host": {"relaxed_in": "r²SCAN+rVV10", "relaxed_by": "our DFT code", "cell": {"a": 4.472, "c": 5.946}, "sites": [["Te", "3a", 0.2642, 0, "1/3"]], "starting_structure": "a measured one from the Crystallography Open Database"}, "defect_in_r²SCAN+rVV10": {"supercell_vectors_Å": [[-13.417, 0.0, 0.0], [-6.708, -11.619, 0.0], [-6.708, 3.873, 11.891]], "the_16_nearest_atoms_from_the_guest_by_charge_Å": {"+1": [["Te", -1.14, 0.94, 1.35], ["Te", -1.08, -1.19, 3.18], ["Te", 1.34, -3.08, 1.24], ["Te", -3.66, -0.18, -0.71], ["Te", -1.35, -1.54, -3.13], ["Te", 3.54, 0.82, 1.21], ["Te", -1.41, 3.66, -0.76], ["Te", 1.31, 2.7, -2.73], ["Te", 1.2, 2.61, 3.18], ["Te", -1.43, -4.08, -0.7], ["Te", 3.47, -1.21, -2.65], ["Te", -3.21, -3.03, 1.24], ["Te", 3.08, 3.73, -0.74], ["Te", -1.04, 0.7, -4.77], ["Te", 3.53, -1.22, 3.24], ["Te", -3.22, 2.58, -2.73]], "0": [["Te", -1.24, 0.89, 1.29], ["Te", -1.17, -1.41, -2.93], ["Te", 1.14, -3.16, 1.15], ["Te", -1.19, -1.23, 3.15], ["Te", 3.38, 0.73, 1.1], ["Te", -3.73, -0.25, -0.81], ["Te", 1.13, 2.56, -2.81], ["Te", -1.55, 3.59, -0.85], ["Te", 1.09, 2.53, 3.13], ["Te", 3.31, -1.3, -2.75], ["Te", -1.61, -4.12, -0.83], ["Te", -3.37, -3.08, 1.13], ["Te", 2.9, 3.62, -0.83], ["Te", 3.34, -1.32, 3.13], ["Te", 1.13, 4.65, 1.12], ["Te", -1.13, 0.67, -4.8]], "-1": [["Te", -1.4, 0.8, 1.17], ["Te", -1.18, -1.42, -2.85], ["Te", 3.22, 0.62, 0.93], ["Te", 0.93, -3.25, 1.01], ["Te", -1.39, -1.31, 3.04], ["Te", 0.88, 2.42, -2.98], ["Te", -3.79, -0.39, -1.02], ["Te", 0.91, 2.44, 2.99], ["Te", -1.76, 3.49, -1.0], ["Te", 3.13, -1.41, -2.91], ["Te", 2.68, 3.51, -1.0], ["Te", 3.14, -1.43, 2.96], ["Te", -1.76, -4.16, -0.99], ["Te", 0.93, 4.53, 0.96], ["Te", -3.54, -3.15, 0.95], ["Te", -1.31, 0.58, -4.87]]}}}, "notes": {"on all the methods": ["Charges from +1 to −1 were calculated, in a supercell of 54 atoms whose images lie 13.4 Å apart. There, at one mean-value k-point, away from Γ, VASP relaxed 42 defect structures with PBEsol, and then, with r²SCAN+rVV10, the best at each charge that the defect held. A relaxation stops, often at its first step in the second functional, once it is predicted to gain under 4 meV more in the first or 8 meV in the second (16 after its first step), and that gain is counted. One that runs out of steps may have up to 50 meV left. The size correction (after Kumagai and Oba) uses a static permittivity of 37 to 52 by axis. Across a direct gap of only 0.37 eV that permittivity may be too large, and so the correction too small. It may also be unconverged. Of the structures in PBEsol, 28 began from random distortions, at charges of +1, 0 and −1. Where PBEsol left other forms near the best there, the lowest few were relaxed in r²SCAN+rVV10 too. That stage found no clearly lower state that is counted. Since the first supercell's size can decide between close structures, one more of them, at a charge of +1, was relaxed in r²SCAN+rVV10 in a larger one too. No clearly lower state came of that.", "Only the nearest neighbours are listed, so longer bonds may be left out.", "Every value leaves out spin–orbit coupling, which in r²SCAN+rVV10 narrows the host's gap by 0.18 eV (56%).", "The host was relaxed with its symmetry kept. On a coarser k-mesh that both codes took, VASP's gap with the supercell's PAW files differs from our DFT code's in HSE06 by −0.056 eV (−9.1%), and in DD-RSH-CAM by −0.037 eV (−9.0%). The conduction-band bottom is set by our DFT code's gap, so depths below it from VASP's cells would change by as much against VASP's own.", "DD-RSH-CAM's share of exact exchange comes from the electronic permittivity in r²SCAN, and wasn't made self-consistent. Fitted to the screening in the random-phase approximation on r²SCAN's bands, its inverse range is 1.17 Å⁻¹.", "Spin–orbit coupling closes the host's gap in r²SCAN, or nearly does, and may invert its bands, so that gap's change may understate how far the edges move.", "The search can still miss a lower structure. In 91 settled defects of a random sample, twelve further random starting structures at each charge that they held lowered the least energy at some Fermi level by over 0.1 eV in 11, in r²SCAN's first supercell. The median of those falls was 0.4 eV (17% of the gap), and the largest 1.9 eV. Counting unstable charges too, 27 of 424 states fell by over 0.1 eV. This record's values include no such further random structures.", "To scale any error here, 0.1 eV is 16% of this crystal's gap in HSE06. The tests and other runs of ours that the methods' notes cite mostly used earlier builds of the programs."], "on r²SCAN+rVV10": ["Aligned by the mean electrostatic potential, HSE06's valence-band top lies 0.22 eV below r²SCAN+rVV10's, and its conduction-band bottom 0.10 eV above r²SCAN+rVV10's, whose gap is 0.29 eV with the supercell's settings. Unless it is said below, a deep level stays put while those edges move, so its depth changes by that edge's shift.", "With r²SCAN+rVV10, VASP also relaxed the states that are stable or nearly so in a larger supercell, of 117 atoms whose images lie 17.2 Å apart, and corrected them likewise. That changed their energies by −0.14 eV at +1, −0.14 eV at 0 and −0.15 eV at −1. In that cell they and the perfect crystal were last relaxed with four k-points in place of one, which by itself changed their energies by up to 0.02 eV. The results include those changes, while the structures and the relaxation that follows a capture are the first cell's. Any other charge takes the change of the nearest one that was repeated. Counting from the valence-band top, the first cell alone gave (+1/0) at 0.19 eV; (0/−1) at 0.26 eV. A still larger cell might move the formation energy by up to as much again, either way.", "At a charge of +1, it has 1 Te at 2.00 Å, where Te had 2 Te at 2.85 Å (of which 1 Te is now 3.74 Å away), and lies 1.1 Å off the site. At a charge of 0, with one unpaired electron and 60% of the atoms' spin on two Te, it has 1 Te at 2.00 Å, where Te had 2 Te at 2.85 Å (of which 1 Te is now 3.46 Å away), and lies 1.1 Å off the site. At a charge of −1, it has 1 Te at 2.00 Å, where Te had 2 Te at 2.85 Å (of which 1 Te is now 3.40 Å away), and lies 1.1 Å off the site.", "At a charge of 0 the defect can capture an electron from the conduction-band bottom, which frees 0.35 eV. The atoms then move, by 5.4 amu^½ Å in mass-weighted distance, and give 0.20 eV to phonons, so the emission peaks at 0.15 eV. Of that relaxation, 0.02 eV is the correction for the cell's size. The motion and its forces are only those within the cell. The two states' parabolas cross 0.03 eV up, which is the classical barrier to capture without light. Any error in HSE06's gap passes into these energies. With the atoms held, the captured electron's level lies near its band as the supercell's own run has that, which needn't be at the edge from which these energies count. So it may be mixed with that band's states, which would weaken the forces, and the phonons' energy, the Huang–Rhys factor and any emission's width aren't settled. By these energies so much of what the capture frees goes to phonons that it would hardly give light, so its peak is only for information. In our tests of an earlier version of this method in GaN, emission peaks were 0.15 to 0.9 eV too low, or 4 to 26% of its gap.", "F₂ is taken as no richer than at 1000 K and 1 bar, and all else is at 0 K.", "The level (+1/0) lies inside r²SCAN's own valence band, and would leave the gap if it moved with that edge to HSE06's. The charge 0 is stable by only 0.04 eV, which is within this method's error, so it may not be stable at all.", "The chemical potentials rest on energies at 0 K in r²SCAN+rVV10, by our DFT code, of the elements, the host and any competing phases, each relaxed within its symmetry and searched for lower magnetic states in small cells. Those phases were picked from lists of known and predicted crystals by earlier calculations and learned potentials' estimates, so one may have been missed. Unmeasured cells that seem to be only the host with a little of the guest weren't counted."], "on HSE06": ["Our DFT code then relaxed the perfect cell and three of the defect's structures in HSE06, on the same lattice but without dispersion forces. The perfect cell's atoms moved by up to 0.04 Å, which gained 0.23 eV, and the defect's structures were given the same moves beforehand. The valence-band top and the gap of 0.61 eV are HSE06's by our DFT code for the crystal's own cell, whose atoms were relaxed likewise, but on a k-mesh and with its symmetry kept. That hardly changed the gap.", "At each structure's end our DFT code searched for a lower electronic state, with the net spin free. The atoms were held in that search, so it can miss a state that is lower only once they have moved. For the states that count it found none more than 0.03 eV lower.", "With r²SCAN+rVV10, VASP also relaxed the states that are stable or nearly so in a larger supercell, of 117 atoms whose images lie 17.2 Å apart, and corrected them likewise. That changed their energies by −0.14 eV at +1, −0.14 eV at 0 and −0.15 eV at −1. In that cell they and the perfect crystal were last relaxed with four k-points in place of one, which by itself changed their energies by up to 0.02 eV. HSE06 wasn't run in that cell, and its energies at those charges are given the same changes. Any other charge takes the change of the nearest one that was repeated.", "As the Fermi level rises through the gap, the defect's charge goes from +1 to 0, then −1. (+1/0) lies 0.23 eV above the valence-band top and 0.38 eV below the conduction-band bottom. (0/−1) lies 0.27 eV above the valence-band top and 0.35 eV below the conduction-band bottom.", "Counting from the valence-band top, the study from r²SCAN+rVV10's energies, in the same gap, has (+1/0) at 0.19 eV; (0/−1) at 0.26 eV.", "At a charge of +1, it has 1 Te at 1.97 Å, where Te had 2 Te at 2.81 Å (of which 1 Te is now 3.82 Å away), and lies 1.1 Å off the site, and one Te atom has moved 0.7 Å away from the defect's site. At a charge of 0, with one unpaired electron and 50% of the atoms' spin on one Te, it has 1 Te at 1.97 Å, where Te had 2 Te at 2.81 Å (of which 1 Te is now 3.49 Å away), and lies 1.1 Å off the site. At a charge of −1, it has 1 Te at 1.97 Å, where Te had 2 Te at 2.81 Å (of which 1 Te is now 3.44 Å away), and lies 1.2 Å off the site.", "The defect's own relaxation in HSE06 gained 0.05 eV at +1, 0.03 eV at 0 and 0.04 eV at −1.", "At a charge of 0 the defect can capture an electron from the conduction-band bottom, which frees 0.35 eV. The atoms then move, by 5.7 amu^½ Å in mass-weighted distance, and give 0.26 eV to phonons, so the emission peaks at 0.09 eV. Of that relaxation, 0.03 eV is the correction for the cell's size. The motion and its forces are only those within the cell. By the forces that set off that motion, the phonons' mean energy is 11 meV, and so the Huang–Rhys factor is 23. That makes the band 0.12 eV wide at half its height in the cold, and 0.27 eV at 300 K. The two states' parabolas cross 0.01 eV up, which is the classical barrier to capture without light. Any error in HSE06's gap passes into these energies. Stiff modes rule the phonons' mean energy, so the Huang–Rhys factor is a lower bound. By these energies so much of what the capture frees goes to phonons that it would hardly give light, so its peak and width are only for information. This hybrid's light, as it's calculated here, wasn't checked against measurement.", "The charge 0 is stable by only 0.02 eV, which is within this method's error, so it may not be stable at all."], "on DD-RSH-CAM": ["Our DFT code then relaxed the perfect cell and three of the defect's structures in DD-RSH-CAM, on the same lattice but without dispersion forces. The perfect cell's atoms moved by up to 0.01 Å, which gained 0.03 eV, and the defect's structures were given the same moves beforehand. The valence-band top and the gap of 0.41 eV are DD-RSH-CAM's by our DFT code for the crystal's own cell, whose atoms were relaxed likewise, but on a k-mesh and with its symmetry kept. That hardly changed the gap. DD-RSH-CAM's share of exact exchange falls from 100% at short range to 3% at long range, which is the inverse of the crystal's electronic permittivity, and is half way between at 0.4 Å.", "At each structure's end our DFT code searched for a lower electronic state, with the net spin free. The atoms were held in that search, so it can miss a state that is lower only once they have moved. For the states that count it found none more than 0.03 eV lower.", "With r²SCAN+rVV10, VASP also relaxed the states that are stable or nearly so in a larger supercell, of 117 atoms whose images lie 17.2 Å apart, and corrected them likewise. That changed their energies by −0.14 eV at +1, −0.14 eV at 0 and −0.15 eV at −1. In that cell they and the perfect crystal were last relaxed with four k-points in place of one, which by itself changed their energies by up to 0.02 eV. DD-RSH-CAM wasn't run in that cell, and its energies at those charges are given the same changes. Any other charge takes the change of the nearest one that was repeated.", "As the Fermi level rises through the gap, the defect's charge goes from +1 to 0, then −1. (+1/0) lies 0.12 eV above the valence-band top and 0.29 eV below the conduction-band bottom. (0/−1) lies 0.13 eV above the valence-band top and 0.29 eV below the conduction-band bottom.", "Counting from the valence-band top, the study from r²SCAN+rVV10's energies, in HSE06's gap of 0.6 eV, has (+1/0) at 0.19 eV; (0/−1) at 0.26 eV. That puts (+1/0) 0.43 eV and (0/−1) 0.35 eV below HSE06's conduction-band bottom.", "At a charge of +1, it has 1 Te at 1.98 Å, where Te had 2 Te at 2.84 Å (of which 1 Te is now 3.81 Å away), and lies 1.1 Å off the site. At a charge of 0, with one unpaired electron and 46% of the atoms' spin on one Te, it has 1 Te at 1.98 Å, where Te had 2 Te at 2.84 Å (of which 1 Te is now 3.50 Å away), and lies 1.1 Å off the site. At a charge of −1, it has 1 Te at 1.97 Å, where Te had 2 Te at 2.84 Å (of which 1 Te is now 3.45 Å away), and lies 1.2 Å off the site.", "The defect's own relaxation in DD-RSH-CAM gained 0.03 eV at +1, 0.03 eV at 0 and 0.03 eV at −1.", "The charge 0 is stable by only 0.01 eV, which is within this method's error, so it may not be stable at all."]}, "run_times": ["HSE06 single point, with a search for lower states, in our DFT code, 2 runs (54 atoms): 788 to 1,209 s each on 8 vCPUs (Intel Xeon).", "HSE06 relaxation, with a search for lower states, in our DFT code, 4 runs (54 atoms): 497 to 2,803 s each on 8 vCPUs (AMD EPYC, Intel Xeon).", "HSE06 band edges of the host in our DFT code, 2 runs (3 atoms): 18 to 67 s each on 16 vCPUs (AMD EPYC, Intel Xeon).", "HSE06 relaxation of the host's own cell in our DFT code (3 atoms): 12 s on 8 vCPUs (AMD EPYC).", "DD-RSH-CAM single point, with a search for lower states, in our DFT code (54 atoms): 1,422 s on 8 vCPUs (Intel Xeon).", "DD-RSH-CAM relaxation, with a search for lower states, in our DFT code, 4 runs (54 atoms): 802 to 1,994 s each on 8 vCPUs (AMD EPYC, Intel Xeon).", "DD-RSH-CAM band edges of the host in our DFT code, 2 runs (3 atoms): 42 to 87 s each on 16 vCPUs (AMD EPYC, Intel Xeon).", "DD-RSH-CAM relaxation of the host's own cell in our DFT code (3 atoms): 31 s on 8 vCPUs (Intel Xeon).", "HSE06 single point of a reference in our DFT code, 2 runs (2 to 3 atoms): 5 to 43 s each on 8 vCPUs (AMD EPYC).", "r²SCAN+rVV10 single point, with a search for lower states, in our DFT code, 4 runs (54 atoms): 157 to 384 s each on 8 vCPUs (AMD EPYC, Intel Xeon).", "r²SCAN+rVV10 single point of a reference in our DFT code, 2 runs (2 to 3 atoms): 4 to 8 s each on 8 vCPUs (AMD EPYC)."]}